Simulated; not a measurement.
{"formula": "Y2Ti2O7", "space_group": "Fd-3m", "property": "the gap and the moments in a hybrid functional", "method": {"name": "a hybrid functional, starting from the crystal as relaxed in r²SCAN", "program": "dft", "settings": {"hybrid": "r2SCANh"}, "run_in": "r²SCANh", "as_run": ["The DFT code calculated the crystal as relaxed in r²SCAN, with no atom moved, in r²SCANh, which has 10% exact exchange at every range, with the rest of exchange and correlation from r²SCAN."], "in_general": "Bands and any moments are made self-consistent in the hybrid from the ground state's magnetic order, with atoms held and without spin–orbit coupling. The less a crystal screens, the more exact exchange it needs. In our tests against 125 nonmagnetic solids' measured gaps, HSE06 was mostly nearer where PBE0 gave under 5 eV, which averaged 0.5 too wide. PBE0 was nearer above. Beyond 6.5 eV both fell short. The DFT code gives the levels and the moments, and our own scripts find the band edges among them."}, "notes": ["The DFT code calculated the crystal as relaxed in r²SCAN, with no atom moved, in r²SCANh, which has 10% exact exchange at every range, with the rest of exchange and correlation from r²SCAN."], "values": {"band_gap_by_r²SCANh_in_eV": 4.17}, "structure": {"origin_choice": 2, "cell": {"a": 10.095}, "sites": [["Y", "16c", 0, 0, 0], ["Ti", "16d", 0.5, 0.5, 0.5], ["O", "8a", 0.125, 0.125, 0.125], ["O", "48f", 0.4204, 0.125, 0.125]], "relaxed_in": "r²SCAN", "starting_structure": "a measured one from the Crystallography Open Database"}, "notes_on_the_results": {"notes": ["Band gap (r²SCANh): 4.17 eV, indirect, from X to Γ. The least direct gap is 4.19 eV, at Γ. r²SCAN's own gap is 3.28 eV, and its least direct gap is 3.30 eV."]}, "run_times": {"this_calculation": ["r²SCANh single point with band energies (22 atoms, 3×3×3 k-mesh, bands at 5 k-points): 46 s on 16 vCPUs (AMD EPYC)."]}}